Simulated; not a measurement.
{"formula": "V4Pd5", "space_group": "I4/mmm", "property": "phonon-limited electrical resistivity", "method": {"name": "An attempt at harmonic phonons and their coupling to the electrons by linear response in r²SCAN, without spin–orbit coupling", "program": "dft", "known_error": "In our tests, several metals that have been made had an imaginary phonon in PBEsol, and of the 48 that didn't, three had one in r²SCAN."}, "notes": ["The run wasn't on the structure given, but on the one to which it relaxes again in r²SCAN without moments.", "The remaining notes are on the crystal's structure and ground state.", "r²SCAN can give a metal moments that are too large, or that the real one lacks, and can choose the wrong order.", "r²SCAN's large moments on V made several metals' volumes over 5% too large in our tests."], "caution": "The crystal's structure or ground state is in some doubt; see the notes after the results.", "structure": {"cell": {"a": 8.263, "c": 3.806}, "sites": [["V", "8i", 0.3355, 0, 0], ["Pd", "2a", 0, 0, 0], ["Pd", "8h", 0.3318, 0.3318, 0]], "relaxed_in": "r²SCAN", "starting_structure": "a calculated one from the Alexandria database"}, "values": {"resistivity_300K_microohm_cm": null}, "ground_state": {"method": "r²SCAN", "program": "dft", "energy_above_hull_meV_per_atom": 42, "magnetic_order": "antiferromagnetic"}, "notes_on_the_results": {"notes": ["No value is given. The ground state has moments, which a run in PBEsol didn't keep, and this calculation is of the crystal without them.", "In r²SCAN it has an imaginary harmonic phonon, of 8.2i meV at q = (0.5, 0, 0.5) in the reciprocal axes of the cell that is given. The crystal may distort, or be held by its atoms' own motion, or the functional may be wrong. In that phonon, V has 84% of the atoms' mean square displacement and Pd 16%. That displacement is 80% along c and 20% in the plane of a and b. Of the mean square motion between V and its nearest neighbours (Pd and V), 22% is along the bonds and the rest across them.", "The remaining notes are on the crystal's structure and ground state.", "A non-collinear magnetic order, of which none was calculated, is likely to be lower.", "In its magnetic order, a distortion shifts atoms by up to 0.02 Å, which is averaged out in the structure that is given."]}, "run_times": {"this_property": ["r²SCAN single point, 2 runs (9 atoms): 8 s (81 k-points) and 11 s (648 k-points) on 4 vCPUs.", "r²SCAN relaxation (9 atoms, 320 k-points, 6 steps): 19 s on 4 vCPUs (Intel Xeon 6975P-C).", "r²SCAN DFPT electron–phonon coupling with its ground state, Boltzmann resistivity and Eliashberg equations, stopped early after an imaginary phonon (9 atoms, 192 k-points, 24-point q-mesh): 2.8 min on 60 vCPUs (Intel Xeon).", "Together these used 2.8 vCPU-hours."]}}